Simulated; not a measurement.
{"formula": "CeN", "space_group": "Fm-3m", "property": "band gap", "method": {"name": "HSE06, without phonons or spin–orbit coupling", "program": "dft", "known_error": "In our tests HSE06 left no gap in two magnets that are measured to have one of about 1 eV or more."}, "notes": ["The calculation keeps the crystal's symmetry, so it could miss a gap that needs orbitals or charges to order, or atoms to pair.", "The remaining notes are on the crystal's structure and ground state.", "r²SCAN leaves the 4f electron of trivalent Ce at the Fermi level, which can make an insulator a metal. A partly filled 4f shell has several states in r²SCAN, and a calculation can end in one that is up to 0.1 eV per atom above the lowest.", "r²SCAN can give a metal moments that are too large, or that the real one lacks, and can choose the wrong order."], "caution": "The crystal's structure or ground state is in some doubt; see the notes after the results.", "structure": {"cell": {"a": 5.08}, "sites": [["Ce", "4a", 0, 0, 0], ["N", "4b", 0.5, 0.5, 0.5]], "relaxed_in": "r²SCAN", "starting_structure": "a measured one from the Crystallography Open Database"}, "values": {"band_gap_eV": 0.0, "sizes_of_the_largest_moments_within_atomic_spheres_μB": {"Ce": 0.87}}, "measured": ["Measured: band gap 0 eV (a metal, no gap)."], "ground_state": {"method": "r²SCAN", "program": "dft", "energy_above_hull_meV_per_atom": 0, "band_gap_eV": 0.0, "magnetic_order": "ferromagnetic", "kind_of_order_is_decided_in_this_method": false}, "notes_on_the_results": {"notes": ["Neither spin has a gap at the Fermi level in HSE06.", "The remaining notes are on the crystal's structure and ground state.", "The magnetic order is undecided, since the lowest states are too close to rank with confidence."]}, "run_times": {"this_property": ["HSE06 single point with band energies, 2 runs (2 atoms, 432 k-points, bands at 5 k-points, spin-polarised): 46 to 68 s each on 16 vCPUs (AMD EPYC).", "PBEsol+U single point, 2 runs (2 atoms, 4×4×4 k-mesh, spin-polarised): 2 s each on 4 vCPUs (AMD EPYC).", "PBEsol+U search for the lowest filling of the orbitals (2 atoms, 4×4×4 k-mesh, spin-polarised, light settings): 10 s on 4 vCPUs (AMD EPYC).", "Together these used 31 vCPU-minutes."]}}